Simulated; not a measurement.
{"formula": "C11H14N2OS", "space_group": "P-1", "property": "spin–orbit splittings at the band edges", "method": {"name": "r²SCAN with spin–orbit coupling", "program": "dft", "known_error": "In our tests on 11 semiconductors with no atom heavier than tellurium, r²SCAN's split-off energies were typically 5% under the measured ones (in Carrier and Wei, arXiv:cond-mat/0403409), while its gaps are usually too narrow, and its spin splittings have had only one test against measurement (Sakano et al., arXiv:1205.3005)."}, "notes": ["The bands, and so the gap, were made self-consistent with spin–orbit coupling, with no atom moved.", "The crystal has an inversion, which with time reversal keeps every level twofold, so no band's spins are split.", "Coordinates of k are in the reciprocal axes of the conventional cell.", "The remaining notes are on the crystal's structure and ground state.", "In a crystal of molecules, the gap in r²SCAN+rVV10 was typically 35 to 45% narrower than by G₀W₀ in our tests."], "values": {"r²SCAN_gap_without_the_coupling_eV": 3.25, "r²SCAN_gap_with_the_coupling_eV": 3.25, "valence_top_at": "zone-boundary point k = (0.5, 0.5, 0)", "conduction_bottom_at": "near k = (0.13, 0.13, −0.29)", "valence_spin_splitting_meV": 0, "valence_spin_splitting_coefficient_α_eV_Å": 0, "conduction_spin_splitting_meV": 0, "conduction_spin_splitting_coefficient_α_eV_Å": 0}, "structure": {"cell": {"a": 7.677, "b": 7.864, "c": 9.81, "alpha": 86.91, "beta": 77.47, "gamma": 65.31}, "sites": [["C", "2i", -0.0256, 0.2501, 0.429], ["C", "2i", 0.1123, 0.0642, 0.3573], ["C", "2i", 0.1382, 0.7453, 0.0055], ["C", "2i", 0.1514, 0.5732, 0.0562], ["C", "2i", 0.2639, 0.7536, 0.8827], ["C", "2i", 0.2901, 0.4064, 0.9858], ["C", "2i", 0.3024, 0.2224, 0.0424], ["C", "2i", 0.4048, 0.5901, 0.8095], ["C", "2i", 0.4152, 0.4181, 0.8624], ["C", "2i", 0.4599, 0.3997, 0.3226], ["C", "2i", 0.4659, 0.8462, 0.3041], ["H", "2i", -0.0215, 0.7174, 0.4825], ["H", "2i", 0.0288, 0.8723, 0.0625], ["H", "2i", -0.037, 0.3593, 0.3528], ["H", "2i", 0.0488, 0.5683, 0.1501], ["H", "2i", 0.1712, 0.7481, 0.5378], ["H", "2i", 0.1722, 0.2431, 0.1231], ["H", "2i", 0.2518, 0.8874, 0.8401], ["H", "2i", 0.3112, 0.1279, 0.9612], ["H", "2i", 0.2929, 0.7914, 0.2038], ["H", "2i", 0.3324, 0.0671, 0.4456], ["H", "2i", 0.3095, 0.4459, 0.3079], ["H", "2i", 0.4323, 0.1531, 0.0873], ["H", "2i", 0.4532, 0.4896, 0.4064], ["H", "2i", 0.4913, 0.7436, 0.6425], ["O", "2i", 0.0591, 0.978, 0.2874], ["N", "2i", 0.304, 1.0002, 0.372], ["N", "2i", 0.436, 0.7492, 0.2114], ["S", "2i", 0.3137, 0.2029, 0.6609]], "relaxed_in": "r²SCAN+rVV10", "starting_structure": "a measured one from the Crystallography Open Database"}, "ground_state": {"method": "r²SCAN+rVV10", "program": "dft", "energy_above_hull_meV_per_atom": 134, "magnetic_order": "none"}, "notes_on_the_results": {"notes": ["Without the coupling, neither edge is a threefold level that lies clear of the other bands, so no split-off energy is given.", "The remaining notes are on the crystal's structure and ground state.", "Its volume ends 10% smaller than in the measured structure from which it began. The calculation leaves out thermal and zero-point expansion."]}, "run_times": {"this_property": ["r²SCAN single point, 2 runs (58 atoms): 6 s (18 k-points) and 15 s (80 k-points) on 16 vCPUs (AMD EPYC).", "r²SCAN single point with band energies, 2 runs (58 atoms, 18 k-points): 8 s (bands at 44 k-points) and 28 s (bands at 107 k-points) on 16 vCPUs.", "r²SCAN+SOC single point with band energies (58 atoms, 18 k-points, with a search for the band edges over many further k-points): 28 s on 16 vCPUs (Intel Xeon).", "Together these used 23 vCPU-minutes."]}}